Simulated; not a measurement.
{"formula": "TaPd6Cu", "space_group": "P4/mmm", "property": "electric field gradients and quadrupole couplings", "method": {"name": "r²SCAN", "program": "our DFT code", "known_error": "In our tests on 74 crystals, 83 quadrupole couplings of various elements lay typically 10% from the measured ones, and within 25% four times in five, though small ones can be far off."}, "notes": ["The gradients are for atoms at rest. Vzz is the tensor's principal value of largest size. A coupling is the size of eQVzz/h, for the isotope's tabulated quadrupole moment Q (Stone, IAEA, INDC(NDS)-0833, 2021). A site's number counts its element's sites in the structure's order.", "Spin–orbit coupling is left out, which can move the gradients at and beside Ta. In our tests it moved some heavy elements' by next to nothing, and Bi's in Bi₂Se₃ by over half."], "caution": "Some of these results are doubtful; see the notes after them.", "values": {"sites": {"Ta": {"Vzz_1e21_V_per_m2": -4.36, "asymmetry": 0.0, "isotope": "181Ta", "quadrupole_coupling_size_MHz": 334, "highest_NQR_line_MHz": 71.5}, "Pd1": {"Vzz_1e21_V_per_m2": -9.76, "asymmetry": 0.0, "isotope": "105Pd", "quadrupole_coupling_size_MHz": 156, "highest_NQR_line_MHz": 46.7}, "Pd2": {"Vzz_1e21_V_per_m2": -1.46, "asymmetry": 0.0, "isotope": "105Pd", "quadrupole_coupling_size_MHz": 23.3, "highest_NQR_line_MHz": 6.99}, "Pd3": {"Vzz_1e21_V_per_m2": -5.45, "asymmetry": 0.09, "isotope": "105Pd", "quadrupole_coupling_size_MHz": 87.0, "highest_NQR_line_MHz": 26.1}, "Cu": {"Vzz_1e21_V_per_m2": 0.48, "asymmetry": 0.0, "Vzz_axis": "along c", "isotope": "63Cu", "quadrupole_coupling_size_MHz": 2.56, "highest_NQR_line_MHz": 1.28}}}, "structure": {"cell": {"a": 3.904, "c": 7.73}, "sites": [["Ta", "1a", 0, 0, 0], ["Pd", "1c", 0.5, 0.5, 0], ["Pd", "1d", 0.5, 0.5, 0.5], ["Pd", "4i", 0, 0.5, 0.2478], ["Cu", "1b", 0, 0, 0.5]], "relaxed_in": "r²SCAN", "starting_structure": "a calculated one from the Alexandria database"}, "ground_state": {"method": "r²SCAN", "program": "our DFT code", "energy_above_hull_meV_per_atom": 5, "magnetic_order": "none"}, "notes_on_the_results": {"notes": ["By Löwdin's projections, Cu's d orbitals hold 9.78 electrons, and dxy + dx²−y² − (dxz + dyz)/2 − dz² is −0.01, with z along the axis of Vzz. These counts move charge from anions to cations, so they compare only between sites with like neighbours, and to about 0.03 electron. A positive imbalance makes Vzz more positive, but uneven p orbitals, which aren't counted, often outweigh it.", "The gradient at Pd1, Pd2 and Pd3 is what is left of large parts that cancel. In our repeats of gradients over 0.3 × 10²¹ V/m² that passed our other checks, our DFT code's and VASP's sizes differed by over a quarter at 3 of 36 sites of Pd and 12 of 55 of Pt.", "At Ta, Pd1, Pd2 and Pd3, a coarser mesh of k-points may change the gradient by up to a quarter, or by 0.04 × 10²¹ V/m² where it is small.", "The remaining notes are on the crystal's structure and ground state.", "The crystal lies 5 meV per atom above another structure of this formula, one built by analogy with a form of TiPd₆Cu, in space group P4/mmm too but with its atoms arranged differently."]}, "run_times": {"this_property": ["Our DFT code, r²SCAN single point with electric field gradients (8 atoms, 3,388 k-points): 23 s on 16 vCPUs (AMD EPYC).", "Our DFT code, r²SCAN single point with electric field gradients (8 atoms, 1,536 k-points): 33 s on 4 vCPUs (AMD EPYC).", "Our DFT code, r²SCAN single point (8 atoms, 810 k-points): 26 s on 4 vCPUs (AMD EPYC).", "Together these used 10 vCPU-minutes."]}}